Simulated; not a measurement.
{"formula": "BaLa2In2O7", "space_group": "P4_2/mnm", "property": "point defect", "of": {"defect": "In vacancy"}, "method": {"name": "HSE06 supercell at one k-point, with the atoms held where r²SCAN left them after a search in PBEsol, and corrected for its size", "program": "VASP 6.6.1, with our DFT code for the band gap and the permittivities, and pydefect 0.10.1 for the correction"}, "notes": ["Only the nearest neighbours are listed, so longer bonds may be left out.", "The remaining notes are on the crystal's structure and ground state.", "The gap in r²SCAN is typically 20 to 30% too narrow, by our tests."], "caution": "Some of these results are doubtful; see the notes after them.", "values": {"host_band_gap_eV": 4.08, "stable_charges": [3, 1, 0, -3], "transition_levels": [{"charges": "+3/+1", "above_valence_band_eV": 0.67, "below_conduction_band_eV": 3.41}, {"charges": "+1/0", "above_valence_band_eV": 1.17, "below_conduction_band_eV": 2.92}, {"charges": "0/-3", "above_valence_band_eV": 1.24, "below_conduction_band_eV": 2.85}]}, "structure": {"cell": {"a": 5.942, "c": 20.798}, "sites": [["Ba", "4f", 0.2421, 0.2421, 0], ["La", "8j", 0.2257, 0.2257, 0.1846], ["In", "8j", 0.2424, 0.2424, 0.3989], ["O", "4e", 0, 0, 0.0914], ["O", "4e", 0, 0, 0.3679], ["O", "4g", 0.2969, 0.7031, 0], ["O", "8h", 0, 0.5, 0.1131], ["O", "8j", 0.3136, 0.3136, 0.29]], "relaxed_in": "r²SCAN", "starting_structure": "a measured one from the Crystallography Open Database"}, "ground_state": {"method": "r²SCAN", "program": "our DFT code", "energy_above_hull_meV_per_atom": 0, "magnetic_order": "none"}, "notes_on_the_results": {"notes": ["Charges from +3 to −3 were calculated, in a supercell of 96 atoms whose images lie 8.4 Å apart. There, at one mean-value k-point, away from Γ, VASP relaxed 65 defect structures with PBEsol, and then, with r²SCAN, the best at each charge that the defect held. A relaxation stops, often at its first step in the second functional, once it is predicted to gain under 4 meV more in the first or 8 meV in the second, and that gain is counted. One that runs out of steps may have up to 50 meV left. The size correction (after Kumagai and Oba) uses a static permittivity of 22.", "VASP then ran HSE06 on eight of the defect's structures and on the perfect cell, with the atoms held. Those are the states that were stable in r²SCAN or might become so, and the hybrid hasn't tested any other charge. The valence-band top is the perfect cell's highest level, moved by r²SCAN's step from its k-point to the true top, and the gap of 4.1 eV is HSE06's by our DFT code.", "As the Fermi level rises through the gap, the defect's charge goes from +3 to +1, then 0, then −3. (+3/+1) lies 0.67 eV above the valence-band top and 3.41 eV below the conduction-band bottom. It takes more than one electron at once (negative U), and there the charge +2 lies 0.12 eV higher. (+1/0) lies 1.17 eV above the valence-band top and 2.92 eV below the conduction-band bottom. (0/−3) lies 1.24 eV above the valence-band top and 2.85 eV below the conduction-band bottom. It takes more than one electron at once (negative U), and there the charge −1 lies 0.90 eV higher and −2 lies 0.31 eV higher.", "Counting from the valence-band top, the study from r²SCAN's energies, in the same gap, has (+3/+2) at 0.46 eV; (+2/+1) at 0.62 eV; (+1/0) at 1.05 eV; (0/−2) at 1.08 eV; (−2/−3) at 1.22 eV.", "At a charge of −3, its 6 nearest O (at first 2.12 to 2.34 Å away) move about 0.1 Å outwards. At a charge of 0, with one unpaired electron and 84% of the atoms' spin on two O, one O atom nearby moves 2.1 Å, and then has 1 O at 1.36 Å, while one other O atom moves 1.1 Å towards the site. At a charge of +1, one O atom nearby moves 2.0 Å, into the empty site, and then has 2 O at 1.43 to 1.52 Å, while one other O atom moves 1.1 Å towards the site. At a charge of +3, one O atom nearby moves 2.0 Å away from the site, and then has 1 O at 1.50 Å, while 3 other O atoms move 1.4 to 1.9 Å, and 5 atoms have between them formed 3 O–O bonds of 1.43 to 1.51 Å.", "At a charge of +2, HSE06 leaves a force of 1.5 eV/Å, net of any in the perfect cell, on an atom of a localised state that misses being stable by 0.12 eV, so that state might gain up to some tenths of an eV by relaxing.", "At a charge of −1 or above, the vacancy's holes can bond the anions around it in many ways. So further starting structures brought those anions together, or moved one towards the empty site. The most promising new structures, if any, were also relaxed in r²SCAN, and count where it finds them clearly lower. A still lower one isn't ruled out. Not every starting structure settled in the search for a distortion that traps a hole at a charge of −3, so a lower state at a charge of −2 may have been missed.", "HSE06 often makes so wide a gap too narrow, by a few tenths of an eV or, in the widest, by over 2 eV, so levels may lie further from one edge or both than is given, and one just inside the true gap may be missed."], "on_the_method": {"known_error": "This sort of defect wasn't checked systematically, but donors' levels deeper than 0.1 eV were 0.3 eV from measured ones on average, and anion vacancies' 0.5 eV."}}, "run_times": {"this_property": ["Our DFT code, r²SCAN single point (48 atoms, 16 k-points): 24 s on 4 vCPUs (AMD EPYC).", "Our DFT code, HSE06 single point with band energies (48 atoms, 16 k-points, bands at 1 k-point): 5.1 min on 32 vCPUs (AMD EPYC).", "Our DFT code, r²SCAN single point with band energies (48 atoms, 36 k-points, bands at 4 k-points): 16 s on 16 vCPUs (AMD EPYC).", "Our DFT code, r²SCAN DFPT Γ-point phonons, permittivity and Born charges with their ground state (48 atoms, 16 k-points, further k-points of its own for the field's response): 3.8 min on 16 vCPUs (AMD EPYC).", "pydefect, finite-size charge corrections, 93 runs: 2 to 7 s each on 4 vCPUs (AMD EPYC), summing to 4.5 min.", "Its runs, timed or not, include those on the perfect crystal, and the semilocal search for the defect's structures."]}}